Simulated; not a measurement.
{"step": "Mo(CH3NCH2)(N(CH3)2)3* → Mo(N(CH3)2)3* + CH3NCH2*", "face": "Mo(110)", "about": "Part of a network of reactions for the thermal atomic layer deposition of Mo on itself. The slab was cut from the crystal at rev-vdW-DF2's lattice (a = 3.149 Å), and is 6.7 Å thick, with its lowest 50% of atoms held. In rev-vdW-DF2's tests of this slab with Cl, CO and an adatom, a finer k-mesh than the energies' moved an energy of adsorption by up to 0.03 eV (1.5%), a wider cell (where the site was the same) by 0.02 eV (0.8%), and more held layers by 0.02 eV (0.9%), where the percentages are of those energies' mean size. ", "method": "Plane-wave PAW DFT in our DFT code. rev-vdW-DF2 made the structures and vibrations, from starts that learned potentials proposed, and r²SCAN+rVV10, optB88-vdW and RPBE are single points on those structures. optB88-vdW is close kin to rev-vdW-DF2, so their agreement shows little, and RPBE has no dispersion, so it binds large fragments too weakly. A star marks what is adsorbed. Each fragment is alone in its cell on a clean face, where a film that grows is crowded and rough. Energies are electronic, with no zero-point energy unless they say so. The slab is Mo100, with its lowest 50 atoms held, in a cell of 1.75 nm² by 25 Å, with a dipole correction. Its k-mesh is 2×2 shifted for structures and 3×3 for energies, which are extrapolated from a Gaussian smearing of 0.2 eV. Each energy had a search for lower electronic states. rev-vdW-DF2's also tested for a magnet, and the other methods have spin only where it found one. Wavenumbers are with the slab held still, so by the reduced mass the stretch of a bond to one of its atoms is too low, by up to about half where that atom is much the lighter. Reactants and products are each at their lowest found, and apart, from runs that aren't among those timed here. Atoms count as bonded within 1.22 times the sum of their covalent radii plus 0.1 Å, and hollows of different stacking aren't told apart.", "search": "The learned potential PET-MAD began 18 scans and 40 guesses with the bonds half made, and refined the lowest, which it also tried at 24 other places. Another learned potential climbed from 32 copies of the lowest tops. DFT tried 4 of the lowest paths, and a lower one may exist. Moves between sites and conformers are taken to be faster than the step. One calculator jumped between all these structures, which is the likely cause of any warning on its trajectory's energy.", "known_errors": ["Against 15 barriers of small molecules on Ru, Rh, Ir and NiAl, derived from measurements (three are those of functionals that match molecular beams, one of them RPBE), the mean absolute error was 0.41 eV (46% of the mean size) in rev-vdW-DF2, 0.50 (55%) in r²SCAN+rVV10, 0.35 (39%) in optB88-vdW and 0.16 (18%) in RPBE. On average rev-vdW-DF2 put the 7 from the gas 0.56 eV (77%) too low, the 5 splittings on the surface 0.29 eV (31%) too low and the 3 recombinations 0.28 eV (22%) too high. In rev-vdW-DF2, 29 differences between them of over 0.2 eV (0.87 on average) were 58% off, and 86% had the right sign. So rev-vdW-DF2 missed our pass mark (0.2 eV and 25%, with differences under 50% off and 85% right in sign). RPBE met it. Trends between faces are barely tested. No measured case had a halogen, a precursor or a large ligand, or was on Mo or a silicide.", "In all 26 whole reactions that were checked against tabulated enthalpies (of metal halides, carbonyls and RuO₄), all four methods put the way from the gaseous precursor to the film too far uphill, by a mean 1.6 to 1.9 eV a molecule (47% to 57% of the mean size). Their spread doesn't show this error, and how it's shared among the steps is unknown.", "A random 162 steps were searched again on PET-MAD alone, about three times as hard and from another seed. In rev-vdW-DF2 its top was over 0.1 eV lower (about 14% of a typical barrier) in 24, and that much higher in 11. Only 10 of the lower ones were converged saddles that lead to the products, and those were at most 0.5 eV lower.", "As a test of the program alone, VASP made r²SCAN+rVV10 single points on the same structures for 1099 steps of smaller fragments without spin. Its barriers differed from our DFT code's by a mean 0.004 eV (0.6% of their mean size), and by at most 0.03."], "outcome": "The top is a saddle that was converged on DFT's forces, with a negative curvature along its mode. DFT relaxations from its two sides gave the structures before and after it. Those could stop at 0.05 eV/Å, so either may be a shelf and no true minimum.", "top_above_the_reactants_eV": {"rev-vdW-DF2": 0.43, "r²SCAN+rVV10": 0.47, "optB88-vdW": 0.37, "RPBE": 0.29, "range": "0.18 eV, 46% of their mean size (0.10 eV without RPBE)"}, "reaction_energy_eV": {"rev-vdW-DF2": -1.15, "r²SCAN+rVV10": -1.18, "optB88-vdW": -1.2, "RPBE": -1.66, "range": "0.51 eV, 39% of their mean size (0.05 eV without RPBE)", "signs": "agree"}, "rates": {"about": "By transition-state theory, at kT/h over the highest in free energy of the top and the two sides, with no tunnelling, diffusion or count of equivalent paths. Where two fragments meet, a constant is per site, and is to be multiplied by both coverages. The adsorbate's atoms vibrate harmonically on a rigid slab, with imaginary modes and those under 50 cm⁻¹ raised to that, which understates the entropy of what is loosely bound.", "°C": [200, 300, 400], "forward": {"rev-vdW-DF2_zero_point_change_to_the_top_eV": 0.0, "rev-vdW-DF2_prefactor_over_the_top_at_300_°C_per_s": "2.8e+13", "log10_rate_constant_per_s": {"rev-vdW-DF2": [8.8, 9.7, 10.3], "r²SCAN+rVV10": [8.4, 9.3, 10.0], "optB88-vdW": [9.5, 10.2, 10.7], "RPBE": [10.3, 10.9, 11.3], "range": [1.9, 1.6, 1.3], "range_without_RPBE": [1.1, 0.9, 0.7]}}, "backward": {"rev-vdW-DF2_zero_point_change_to_the_top_eV": -0.02, "rev-vdW-DF2_prefactor_over_the_top_at_300_°C_per_s": "5.4e+12", "log10_rate_constant_per_s": {"rev-vdW-DF2": [-3.9, -1.0, 1.1], "r²SCAN+rVV10": [-4.7, -1.6, 0.5], "optB88-vdW": [-3.8, -0.9, 1.1], "RPBE": [-7.9, -4.3, -1.7], "range": [4.1, 3.4, 2.8], "range_without_RPBE": [0.9, 0.7, 0.6]}}}, "in_rev-vdW-DF2": {"apart": {"Mo(CH3NCH2)(N(CH3)2)3*": "Mo to 4 Mo; C to 3 Mo; H to 1 Mo; N to 1 Mo (×3); C to 1 Mo", "Mo(N(CH3)2)3*": "Mo to 4 Mo; N to 1 Mo (×2)", "CH3NCH2*": "C to 3 Mo; H to 1 Mo; N to 2 Mo"}, "along_the_path": {"before": {"eV_against_the_top_on_the_structures_mesh": -0.42, "parting_Mo1–N5_Å": 2.19, "bonded": "Mo to 4 Mo; C to 3 Mo; H to 1 Mo; N to 1 Mo (×3); C to 1 Mo"}, "top": {"eV_against_the_top_on_the_structures_mesh": 0.0, "parting_Mo1–N5_Å": 2.96, "bonded": "Mo to 4 Mo; C to 2 Mo; N to 1 Mo (×3)"}, "after": {"eV_against_the_top_on_the_structures_mesh": -0.68, "parting_Mo1–N5_Å": 4.06, "bonded": "Mo to 3 Mo; C to 2 Mo; H to 1 Mo; N to 2 Mo; N to 1 Mo (×2)"}}, "at_the_top": {"bonds_to_the_slab_Å": {"Mo1–Mo(s)": [2.54, 2.85, 2.85, 3.21], "C2–Mo(s)": [2.33, 2.38], "N5–Mo(s)": [2.07], "N14–Mo(s)": [2.21], "N32–Mo(s)": [2.19]}, "own_bonds_Å": {"C2–N5": 1.45, "N5–C6": 1.47, "Mo1–N14": 2.18, "C10–N14": 1.48, "N14–C15": 1.48, "Mo1–N23": 1.98, "C19–N23": 1.46, "N23–C24": 1.45, "Mo1–N32": 2.17, "C28–N32": 1.47, "N32–C33": 1.47}, "bader_charge_e": -1.2, "bader_charges_e": {"Mo1": 1.06, "C2": -0.09, "N5": -1.06, "C6": 0.32, "C10": 0.3, "N14": -1.07, "C15": 0.29, "C19": 0.31, "N23": -1.05, "C24": 0.34, "C28": 0.29, "N32": -1.1, "C33": 0.27}, "work_function_eV": {"clean": 4.84, "with_it": 3.59}, "d_band_centre_of_the_bonded_atoms_when_clean_eV": -0.2, "largest_move_of_a_slab_atom_Å": 0.22, "wavenumbers_cm-1": "143i 39 48 69 76 87 102 113 129 135 145 154 166 175 192 197 207 212 214 229 233 263 270 292 296 311 313 321 329 381 395 407 448 454 459 510 519 548 564 859 893 898 908 974 981 1019 1024 1043 1051 1055 1064 1073 1078 1086 1091 1105 1106 1115 1133 1154 1156 1163 1217 1326 1344 1348 1372 1374 1380 1383 1389 1393 1395 1399 1408 1413 1416 1420 1425 1426 1429 1441 1446 1450 1481 2629 2779 2804 2837 2846 2849 2853 2863 2869 2872 2875 2878 2886 2892 2902 2908 2914 2924 2935 2970 3010 3080 3094", "structure_Å": "Mo1 0.00 0.00 2.22; C2 1.77 -3.20 1.89; H3 2.29 -3.96 2.51; H4 0.67 -3.28 2.16; N5 2.29 -1.86 2.10; C6 3.35 -1.88 3.12; H7 2.93 -1.92 4.14; H8 4.00 -2.77 2.98; H9 4.01 -1.00 3.04; C10 -2.97 0.17 2.80; H11 -2.89 -0.81 2.29; H12 -2.92 -0.04 3.89; H13 -3.96 0.62 2.58; N14 -1.88 1.08 2.38; C15 -2.06 2.27 3.25; H16 -1.50 3.13 2.88; H17 -1.75 2.05 4.29; H18 -3.12 2.55 3.26; C19 0.14 -1.04 4.76; H20 0.80 -0.16 4.62; H21 -0.60 -0.77 5.55; H22 0.76 -1.87 5.14; N23 -0.52 -1.41 3.51; C24 -1.37 -2.57 3.69; H25 -2.20 -2.36 4.40; H26 -1.81 -2.87 2.72; H27 -0.80 -3.42 4.10; C28 1.00 2.99 2.77; H29 0.14 3.41 2.20; H30 1.85 3.69 2.69; H31 0.68 2.97 3.83; N32 1.38 1.67 2.27; C33 2.66 1.36 2.94; H34 3.39 2.18 2.76; H35 3.08 0.44 2.54; H36 2.54 1.27 4.04; Mo(s) -0.58 -1.16 0.04; Mo(s) -1.53 1.32 0.21; Mo(s) 2.17 -1.16 0.16; Mo(s) 1.28 1.41 0.10; Mo(s) 0.35 -3.72 0.05; Mo(s) 3.03 -3.85 0.04"}}, "notes": ["Whatever has over nine atoms other than H is in a wider cell than the rest. Each energy is taken against its own cell's clean slab."], "run_times": ["a search for a fragment's poses with the learned potential PET-MAD (136 atoms): 1,553 s on 16 vCPUs (AMD EPYC).", "a search for a step's saddles with the learned potential PET-MAD (136 atoms): 2,302 s on 16 vCPUs (AMD EPYC).", "rev-vdW-DF2 search for a saddle and its ends in our DFT code, with the learned potential PET-MAD choosing the steps, 2 runs (136 atoms): 2,524 to 3,219 s each on 16 vCPUs (AMD EPYC).", "rev-vdW-DF2 relaxation of a slab in our DFT code (100 atoms): 112 s on 16 vCPUs (AMD EPYC).", "rev-vdW-DF2 single point on a slab in our DFT code, with a search for lower electronic states, 3 runs (100 to 136 atoms): 64 to 1,013 s each on 16 vCPUs (AMD EPYC).", "r²SCAN+rVV10 single point on a slab in our DFT code, with a search for lower electronic states, 2 runs (100 to 136 atoms): 253 to 358 s each on 16 vCPUs (AMD EPYC).", "optB88-vdW single point on a slab in our DFT code, with a search for lower electronic states, 2 runs (100 to 136 atoms): 78 to 139 s each on 16 vCPUs (AMD EPYC).", "RPBE single point on a slab in our DFT code, with a search for lower electronic states, 2 runs (100 to 136 atoms): 63 to 110 s each on 16 vCPUs (AMD EPYC).", "searches for saddles and their ends with a learned potential, and not DFT (136 atoms): 30 s on one shared H100.", "rev-vdW-DF2 force constants of an adsorbate by finite differences in our DFT code, 6 runs (136 atoms): 1,609 to 2,115 s each on 16 vCPUs (AMD EPYC, Intel Xeon)."]}